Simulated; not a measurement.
{"formula": "PaRu3", "space_group": "Pm-3m", "property": "electric field gradients and quadrupole couplings", "method": {"name": "r²SCAN", "program": "dft", "known_error": "In our tests on 74 crystals, 83 quadrupole couplings of various elements lay typically 10% from the measured ones, and within 25% four times in five, though small ones can be far off."}, "notes": ["The gradients are for atoms at rest. Vzz is the tensor's principal value of largest size. A coupling is the size of eQVzz/h, for the isotope's tabulated quadrupole moment Q (Stone, IAEA, INDC(NDS)-0833, 2021).", "Spin–orbit coupling is left out, which can move the gradients at and beside Pa. In our tests it moved some heavy elements' by next to nothing, and Bi's in Bi₂Se₃ by over half.", "The remaining notes are on the crystal's structure and ground state.", "Few compounds of Pa have been made, so a missing competing phase is likelier than usual.", "DFT can miss strong correlation in the 5f bands of protactinium, so the real states at the Fermi level may be quite different."], "caution": "The crystal's structure or ground state is in some doubt; see the notes after the results.", "values": {"sites": {"Pa": {"Vzz_1e21_V_per_m2": 0.0}, "Ru": {"Vzz_1e21_V_per_m2": -9.56, "asymmetry": 0.0, "Vzz_axis": "along ⟨100⟩", "isotope": "101Ru", "quadrupole_coupling_size_MHz": 106, "highest_NQR_line_MHz": 31.9}}}, "structure": {"cell": {"a": 4.015}, "sites": [["Pa", "1a", 0, 0, 0], ["Ru", "3c", 0, 0.5, 0.5]], "relaxed_in": "r²SCAN", "starting_structure": "a calculated one from the Alexandria database"}, "ground_state": {"method": "r²SCAN", "program": "dft", "energy_above_hull_meV_per_atom": 0, "magnetic_order": "none"}, "notes_on_the_results": {"notes": ["Among the atoms of Ru, Vzz lies along 3 different directions.", "By Löwdin's projections, Ru's d orbitals hold 7.23 electrons, and dxy + dx²−y² − (dxz + dyz)/2 − dz² is +0.06, with z along the axis of Vzz. These counts move charge from anions to cations, so they compare only between sites with like neighbours, and to about 0.03 electron. A positive imbalance makes Vzz more positive, but uneven p orbitals, which aren't counted, often outweigh it.", "The remaining notes are on the crystal's structure and ground state.", "Learned potentials relaxed some other structures of this formula and put them higher, and DFT didn't calculate them, so one may still be lower."]}, "run_times": {"this_property": ["r²SCAN single point with electric field gradients, 2 runs (4 atoms): 35 s (6,912 k-points) and 64 s (16,384 k-points) on 4 vCPUs (Intel Xeon).", "r²SCAN single point (4 atoms, 3,456 k-points): 22 s on 4 vCPUs (Intel Xeon).", "Together these used 8.1 vCPU-minutes."]}}